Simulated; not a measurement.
{"formula": "Ba4SbPCl2", "space_group": "P2/m", "property": "electric field gradients and quadrupole couplings", "method": {"name": "r²SCAN+rVV10", "program": "dft", "known_error": "In our tests on 74 crystals, 83 quadrupole couplings of various elements lay typically 10% from the measured ones, and within 25% four times in five, though small ones can be far off."}, "notes": ["The gradients are for atoms at rest. Vzz is the tensor's principal value of largest size. A coupling is the size of eQVzz/h, for the isotope's tabulated quadrupole moment Q (Stone, IAEA, INDC(NDS)-0833, 2021). A site's number counts its element's sites in the structure's order.", "Spin–orbit coupling is left out, which can move the gradients at and beside Sb. In our tests it moved some heavy elements' by next to nothing, and Bi's in Bi₂Se₃ by over half.", "The remaining notes are on the crystal's structure and ground state.", "Without spin–orbit coupling, a narrow gap in r²SCAN+rVV10 of a compound of Sb, Te, Hg or Tl can be too wide as well as too narrow."], "structure": {"cell": {"a": 7.905, "b": 4.801, "c": 8.346, "beta": 110.68}, "sites": [["Ba", "2m", 0.2343, 0, 0.7341], ["Ba", "2n", 0.239, 0.5, 0.2604], ["Sb", "1a", 0, 0, 0], ["P", "1f", 0, 0.5, 0.5], ["Cl", "1e", 0.5, 0.5, 0], ["Cl", "1g", 0.5, 0, 0.5]], "relaxed_in": "r²SCAN+rVV10", "starting_structure": "a calculated one from the Alexandria database"}, "values": {"sites": {"Ba1": {"Vzz_1e21_V_per_m2": 5.72, "asymmetry": 0.12, "isotope": "137Ba", "quadrupole_coupling_size_MHz": 32.7, "highest_NQR_line_MHz": 16.4}, "Ba2": {"Vzz_1e21_V_per_m2": 6.15, "asymmetry": 0.02, "isotope": "137Ba", "quadrupole_coupling_size_MHz": 35.1, "highest_NQR_line_MHz": 17.5}, "Sb": {"Vzz_1e21_V_per_m2": 5.65, "asymmetry": 0.27, "isotope": "121Sb", "quadrupole_coupling_size_MHz": 74.2, "highest_NQR_line_MHz": 21.9}, "P": {"Vzz_1e21_V_per_m2": 1.5, "asymmetry": 0.37}, "Cl1": {"Vzz_1e21_V_per_m2": -2.48, "asymmetry": 0.39, "Vzz_axis": "at 58° to its shortest bond (to Ba)", "isotope": "35Cl", "quadrupole_coupling_size_MHz": 4.9, "highest_NQR_line_MHz": 2.51}, "Cl2": {"Vzz_1e21_V_per_m2": -1.76, "asymmetry": 0.39, "Vzz_axis": "at 51° to its shortest bond (to Ba)", "isotope": "35Cl", "quadrupole_coupling_size_MHz": 3.48, "highest_NQR_line_MHz": 1.79}}}, "ground_state": {"method": "r²SCAN+rVV10", "program": "dft", "energy_above_hull_meV_per_atom": 55, "magnetic_order": "none"}, "notes_on_the_results": {"notes": ["By Löwdin's projections, Cl1's p orbital along the axis of Vzz holds 1.85 electrons, and the two across it 1.83 each on average; Cl2's p orbital along the axis of Vzz holds 1.83 electrons, and the two across it 1.82 each on average. These counts move charge from anions to cations, so they compare only between sites with like neighbours, and to about 0.03 electron. In our tests an imbalance of under 0.2 electron followed the gradient poorly."]}, "run_times": {"this_property": ["r²SCAN+rVV10 single point with electric field gradients (8 atoms, 140 k-points): 27 s on 4 vCPUs (Intel Xeon).", "r²SCAN+rVV10 single point (8 atoms, 140 k-points): 49 s on 4 vCPUs (Intel Xeon).", "Together these used 5.1 vCPU-minutes."]}}